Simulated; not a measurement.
{"formula": "WO3", "space_group": "P2_1/c", "property": "a dopant's or impurity's charge states, levels and formation energy", "of": {"defect": "Zn on W's site"}, "series": ["Guests on W's site in WO3 (P2_1/c)", "Zn on W's site in different crystals"], "results": {"r²SCAN": {"method": {"name": "r²SCAN supercell at one k-point, searched from several starting structures in PBEsol, corrected for its size, and set against HSE06's band edges, with the energies of the states that are stable or nearly so from a larger supercell of 160 atoms", "program": "VASP 6.6.1 for the supercells and the alignment of the band edges, and our DFT code for the host's permittivities, gap in HSE06 and competing phases, with our own scripts for the search, the relaxations and the size correction", "known_error": "As it's run here, against 16 measured levels of s and p elements on a site (12 in Si or Ge), this method was 0.09 eV off on average, or 7% of the gap (34% at worst), where guessing mid-gap is 31% off. That passed our mark. It gave no value for 2 more. The tests of the method as it's run here weren't blind: the calculation, and our rules for which values count, were refined after results on those cases had been seen, though nothing was fitted to them. Formation energies were checked only for 8 interstitial 3d metals in Si, and were 0.43 eV (16%) from measured ones on average, and mostly too low.", "formation_energies": "They are VASP's, all raised by 0.14 eV, which is our DFT code's difference from it on single points at a charge of 0, each with its own elements. That is because VASP's PAW files here are lighter. At a charge of −4 the shifted energy still lies about 0.32 eV below our DFT code's."}, "values": {"host_band_gap_in_HSE06_eV": 3.1, "stable_charges": null, "transition_levels": [{"charges": "+1/0", "above_valence_band_eV": 1.44, "below_conduction_band_eV": 1.67}, {"charges": "0/-1", "above_valence_band_eV": 1.61, "below_conduction_band_eV": 1.49}, {"charges": "-1/-2", "above_valence_band_eV": null, "below_conduction_band_eV": null}, {"charges": "-2/-4", "above_valence_band_eV": null, "below_conduction_band_eV": null}], "formation_energy_with_fermi_level_at_valence_band_top_eV": {"+1": 3.71, "0": 5.15, "-1": 6.76, "-2": null, "-4": 11.92}, "formation_energy_with_fermi_level_in_mid_gap_eV": 5.15, "growth_for_these_energies": {"favours_the_defect": "most", "chemical_potentials_from_elements_at_0_K_eV": {"Zn": -2.5, "W": -5.96}, "in_equilibrium_with": ["O₂ gas at 1000 K and 1 bar", "solid ZnWO₄ from the Materials Project"]}, "unpaired_electrons": {"+1": 1, "0": 2, "-1": 1, "-2": 0, "-4": 0}, "capture_of_a_carrier": {"charge_before": -1, "captures": "hole", "zero_phonon_line_eV": 1.61, "relaxation_energy_eV": null, "mean_phonon_energy_meV": null, "huang_rhys_factor": null, "classical_barrier_to_nonradiative_capture_eV": null, "emission_peak_if_radiative_eV": null, "emission_width_at_300_K_eV": null}}, "bader_charges": {"method": "Bader's partition of r²SCAN's density in our DFT code, on VASP's structures and spins, in units of e. They are usually much smaller than formal charges.", "by_the_cell's_charge": {"+1": {"guest": 1.47, "atom_that_it_replaces": 3.18, "nearest_neighbours": [{"element": "O", "count": 5, "mean_charge": -0.78, "in_the_perfect_crystal": -1.05}]}, "0": {"guest": 1.48, "atom_that_it_replaces": 3.18, "nearest_neighbours": [{"element": "O", "count": 5, "mean_charge": -0.85, "in_the_perfect_crystal": -1.07}]}, "−1": {"guest": 1.48, "atom_that_it_replaces": 3.18, "nearest_neighbours": [{"element": "O", "count": 5, "mean_charge": -0.91, "in_the_perfect_crystal": -1.07}]}, "−4": {"guest": 1.48, "atom_that_it_replaces": 3.18, "nearest_neighbours": [{"element": "O", "count": 6, "mean_charge": -1.02, "in_the_perfect_crystal": -1.06}]}}}, "second_code": {"method": "Our DFT code repeated the stable states in r²SCAN as single points on VASP's structures and spins, with its own PAW files and its own energies of the elements. It then searched each for a lower electronic state, with the spin free and the atoms held. The structures, the band edges, any change in a larger supercell and any hydrogen-like estimate are taken from the first calculation, so those aren't checked.", "levels_above_valence_band": {"(+1/0)": {"VASP_eV": 1.44, "dft_eV": 1.4, "difference_as_percent_of_the_gap": -1.1}, "(0/−1)": {"VASP_eV": 1.61, "dft_eV": 1.77, "difference_as_percent_of_the_gap": 5.1}}, "formation_energy_from_the_elements_in_mid_gap": {"VASP_eV": 8.47, "dft_eV": 8.61, "difference_as_percent": 1.6}, "search_by_charge": {"+1": "It found no state more than 0.05 eV lower.", "0": "It found no state more than 0.05 eV lower.", "−1": "It found no state more than 0.05 eV lower.", "−4": "It found no state more than 0.05 eV lower."}}}, "HSE06": {"method": {"name": "HSE06 supercell at one k-point, with the atoms relaxed from where r²SCAN left them after a search in PBEsol, and also from where the other hybrid did, and corrected for its size, with r²SCAN's changes of energy in a larger supercell of 160 atoms", "program": "Our DFT code, after the semilocal runs in VASP 6.6.1, with our own scripts for the search, the relaxations and the size correction", "known_error": "As it's run here, against 18 measured levels of s and p elements on a site (13 in Si or Ge), this method was 0.08 eV off on average, or 9% of the gap (36% at worst), and mostly too high, where guessing mid-gap is 32% off. That passed our mark. The tests of the method as it's run here weren't blind: the calculation, and our rules for which values count, were refined after results on those cases had been seen, though nothing was fitted to them."}, "values": {"host_band_gap_eV": 3.17, "stable_charges": null, "transition_levels": [{"charges": "+2/+1", "rests_on": "a bond between the host's own O atoms, which the guest hardly binds or doesn't bind, in the structure that was found", "below_conduction_band_eV": 3.16}, {"charges": "+1/0", "above_valence_band_eV": 1.51, "below_conduction_band_eV": 1.66}, {"charges": "0/-1", "above_valence_band_eV": 1.77, "below_conduction_band_eV": 1.39}, {"charges": "-1/-4", "above_valence_band_eV": null, "below_conduction_band_eV": null}]}}, "DD-RSH-CAM": {"method": {"name": "DD-RSH-CAM supercell at one k-point, with the atoms relaxed from where r²SCAN left them after a search in PBEsol, and also from where the other hybrid did, and from its own state with a further hole, and corrected for its size, with r²SCAN's changes of energy in a larger supercell of 160 atoms", "program": "Our DFT code, after the semilocal runs in VASP 6.6.1, with our own scripts for the search, the relaxations and the size correction", "known_error": "As it's run here, against 16 measured levels of s and p elements on a site (13 in Si or Ge), this method was 0.10 eV off on average, or 10% of the gap (42% at worst), and mostly too high, where guessing mid-gap is 31% off. That passed our mark. It gave no value for 2 more. The tests of the method as it's run here weren't blind: the calculation, and our rules for which values count, were refined after results on those cases had been seen, though nothing was fitted to them."}, "values": {"host_band_gap_eV": 3.86, "stable_charges": null, "transition_levels": [{"charges": "+2/+1", "rests_on": "a bond between the host's own O atoms, which the guest hardly binds or doesn't bind, in the structure that was found", "below_conduction_band_eV": 3.34}, {"charges": "+1/0", "above_valence_band_eV": 1.85, "below_conduction_band_eV": 2.01}, {"charges": "0/-1", "above_valence_band_eV": 2.44, "below_conduction_band_eV": 1.42}, {"charges": "-1/-4", "above_valence_band_eV": null, "below_conduction_band_eV": null}]}}}, "formation_energy_from_the_elements_in_mid_gap": {"about": "The guest comes from its element at 0 K, and any atom that it replaces returns to its own, so no compound limits their chemical potentials. The Fermi level is in the middle of HSE06's gap, and each method has its own lowest charge there. The elements have r²SCAN's structures and magnetic orders in each method, but for weak moments and moves worth under 0.05 eV, and any change that r²SCAN found in a larger supercell is added in each, unless the notes on HSE06 say otherwise. Unless it's noted otherwise, the r²SCAN and rev-vdW-DF2 values are VASP's, shifted by our DFT code's difference from it on single points in r²SCAN. The HSE06 value comes from the same code and supercells as its levels, with no dispersion forces. The rev-vdW-DF2 value comes from single points in VASP on r²SCAN's structures and spins, at each charge within 0.5 eV of the lowest in r²SCAN. HSE06's and rev-vdW-DF2's formation energies haven't been checked against measurements.", "r²SCAN": {"program": "VASP, shifted towards our DFT code", "charge": 0, "energy_eV": 8.61}, "HSE06": {"no_value": "It isn't settled in this method."}, "rev-vdW-DF2": {"program": "VASP, shifted towards our DFT code", "charge": 0, "energy_eV": 8.41}, "agreement": {"on_the_sign": "they agree", "spread_eV": 0.2, "spread_as_percent_of_the_mean_size": 2}}, "explaining_quantities": {"about": "These are for the first supercell, and the charges that came out stable, except those whose energy is only an estimate. Each functional relaxes from the last one's structure, and stops once it's predicted to gain under 8 meV more (16 in r²SCAN, after its first step), so distances may be a few hundredths of an Å off its own minimum, or still the last one's. One k-point can split bonds that should be equal, by as much as 6% for a soft centre in a narrow gap, and so a splitting of that size doesn't show a real distortion. A guest's move off its site may be false too. Orbitals are Kohn–Sham ones at the supercell's one k-point, which misses the band edges, and count from that functional's own valence-band top with no correction for the cell's charge, so they aren't transition levels. The nearest atoms needn't all be bonded.", "host_band_edges_on_r²SCAN's_structure_with_the_mean_potentials_aligned": {"r²SCAN": {"valence_band_top_eV": 0.0, "conduction_band_bottom_eV": 2.1}, "HSE06": {"valence_band_top_eV": -0.67, "conduction_band_bottom_eV": 2.43}}, "host_static_permittivity_in_r²SCAN_principal_values": [10.3, 37.6, 60.6], "r²SCAN": {"moments_and_shares": "within VASP's atomic spheres", "nearest_atoms_of_the_replaced_atom_Å": {"O": [1.76, 1.81, 1.82, 1.99, 2.02, 2.18]}, "by_charge": {"+1": {"is_settled": false, "nearest_atoms_Å": {"O": [1.86, 1.87, 1.88, 2.1, 2.11, 2.6]}, "guest_off_its_site_Å": 0.8, "largest_move_of_a_host_atom_Å": 2.49, "the_cell's_moment_μB": 1, "moment_on_the_guest_μB": 0.0, "highest_filled_orbital": {"eV": 0.13, "percent_on_the_guest": 0}, "lowest_empty_orbital": {"eV": 1.23, "percent_on_the_guest": 1}}, "0": {"is_settled": false, "nearest_atoms_Å": {"O": [1.86, 1.9, 1.96, 2.01, 2.13, 2.82]}, "guest_off_its_site_Å": 0.65, "largest_move_of_a_host_atom_Å": 2.1, "the_cell's_moment_μB": 2, "moment_on_the_guest_μB": 0.04, "highest_filled_orbital": {"eV": -0.03, "percent_on_the_guest": 1}, "lowest_empty_orbital": {"eV": 1.01, "percent_on_the_guest": 6}}, "-1": {"is_settled": false, "nearest_atoms_Å": {"O": [1.91, 1.94, 1.99, 2.02, 2.04, 2.62]}, "guest_off_its_site_Å": 0.54, "largest_move_of_a_host_atom_Å": 2.04, "the_cell's_moment_μB": 1, "moment_on_the_guest_μB": 0.0, "highest_filled_orbital": {"eV": 0.92, "percent_on_the_guest": 7}, "lowest_empty_orbital": {"eV": 2.38, "percent_on_the_guest": 0}}, "-4": {"is_settled": false, "nearest_atoms_Å": {"O": [1.98, 1.99, 2.0, 2.03, 2.04, 2.33]}, "guest_off_its_site_Å": 0.06, "largest_move_of_a_host_atom_Å": 0.23, "the_cell's_moment_μB": 0, "highest_filled_orbital": {"eV": 0.13, "percent_on_the_guest": 2}, "lowest_empty_orbital": {"eV": 2.18, "percent_on_the_guest": 0}}}}, "HSE06": {"moments_and_shares": "Hirshfeld's and Voronoi's, in our DFT code", "nearest_atoms_of_the_replaced_atom_Å": {"O": [1.74, 1.8, 1.81, 1.98, 2.01]}, "by_charge": {"+2": {"is_settled": false, "nearest_atoms_Å": {"O": [1.84, 1.85, 1.86, 2.21, 2.23]}, "guest_off_its_site_Å": 0.93, "largest_move_of_a_host_atom_Å": 2.34, "the_cell's_moment_μB": 0, "highest_filled_orbital": {"eV": 0.21, "percent_on_the_guest": 0}, "lowest_empty_orbital": {"eV": 1.1, "percent_on_the_guest": 1}}, "+1": {"is_settled": false, "nearest_atoms_Å": {"O": [1.85, 1.87, 1.9, 2.09, 2.11]}, "guest_off_its_site_Å": 0.78, "largest_move_of_a_host_atom_Å": 2.43, "the_cell's_moment_μB": 1, "highest_filled_orbital": {"eV": 0.12, "percent_on_the_guest": 0}, "lowest_empty_orbital": {"eV": 2.79, "percent_on_the_guest": 1}}, "0": {"is_settled": false, "nearest_atoms_Å": {"O": [1.85, 1.9, 2.01, 2.2]}, "guest_off_its_site_Å": 0.67, "largest_move_of_a_host_atom_Å": 2.13, "the_cell's_moment_μB": 2, "moment_on_the_guest_μB": 0.03, "highest_filled_orbital": {"eV": -0.06, "percent_on_the_guest": 0}, "lowest_empty_orbital": {"eV": 2.74, "percent_on_the_guest": 3}}, "-1": {"is_settled": false, "nearest_atoms_Å": {"O": [1.91, 1.94, 2.0, 2.03, 2.04]}, "guest_off_its_site_Å": 0.53, "largest_move_of_a_host_atom_Å": 2.07, "the_cell's_moment_μB": 1, "moment_on_the_guest_μB": 0.0, "highest_filled_orbital": {"eV": 0.95, "percent_on_the_guest": 4}, "lowest_empty_orbital": {"eV": 3.43, "percent_on_the_guest": 0}}, "-4": {"is_settled": false, "nearest_atoms_Å": {"O": [1.98, 1.99, 2.0, 2.03, 2.04, 2.34]}, "guest_off_its_site_Å": 0.07, "largest_move_of_a_host_atom_Å": 0.26, "the_cell's_moment_μB": 0, "highest_filled_orbital": {"eV": 0.09, "percent_on_the_guest": 0}, "lowest_empty_orbital": {"eV": 3.21, "percent_on_the_guest": 0}}}}, "DD-RSH-CAM": {"moments_and_shares": "Hirshfeld's and Voronoi's, in our DFT code", "nearest_atoms_of_the_replaced_atom_Å": {"O": [1.73, 1.79, 1.8, 1.99]}, "by_charge": {"+2": {"is_settled": false, "nearest_atoms_Å": {"O": [1.82, 1.83, 1.84, 2.28, 2.33]}, "guest_off_its_site_Å": 1.08, "largest_move_of_a_host_atom_Å": 2.09, "the_cell's_moment_μB": 0, "highest_filled_orbital": {"eV": 0.14, "percent_on_the_guest": 0}, "lowest_empty_orbital": {"eV": 2.88, "percent_on_the_guest": 1}}, "+1": {"is_settled": false, "nearest_atoms_Å": {"O": [1.85, 1.87, 1.89, 2.08, 2.09]}, "guest_off_its_site_Å": 0.76, "largest_move_of_a_host_atom_Å": 2.4, "the_cell's_moment_μB": 1, "highest_filled_orbital": {"eV": 0.04, "percent_on_the_guest": 0}, "lowest_empty_orbital": {"eV": 4.11, "percent_on_the_guest": 1}}, "0": {"is_settled": false, "nearest_atoms_Å": {"O": [1.85, 1.88, 2.02, 2.2]}, "guest_off_its_site_Å": 0.68, "largest_move_of_a_host_atom_Å": 2.13, "the_cell's_moment_μB": 2, "moment_on_the_guest_μB": 0.02, "highest_filled_orbital": {"eV": -0.15, "percent_on_the_guest": 0}, "lowest_empty_orbital": {"eV": 4.21, "percent_on_the_guest": 1}}, "-1": {"is_settled": false, "nearest_atoms_Å": {"O": [1.9, 1.93, 2.0, 2.01, 2.04]}, "guest_off_its_site_Å": 0.51, "largest_move_of_a_host_atom_Å": 2.06, "the_cell's_moment_μB": 1, "moment_on_the_guest_μB": 0.0, "highest_filled_orbital": {"eV": 0.69, "percent_on_the_guest": 3}, "lowest_empty_orbital": {"eV": 4.13, "percent_on_the_guest": 0}}, "-4": {"is_settled": false, "nearest_atoms_Å": {"O": [1.98, 1.98, 2.0, 2.02, 2.02, 2.34]}, "guest_off_its_site_Å": 0.08, "largest_move_of_a_host_atom_Å": 0.29, "the_cell's_moment_μB": 0, "highest_filled_orbital": {"eV": 0.04, "percent_on_the_guest": 0}, "lowest_empty_orbital": {"eV": 3.96, "percent_on_the_guest": 0}}}}}, "structure": {"host": {"relaxed_in": "r²SCAN", "relaxed_by": "our DFT code", "cell": {"a": 5.285, "b": 5.195, "c": 7.74, "beta": 91.36}, "sites": [["W", "4e", 0.2458, 0.2352, 0.2141], ["O", "4e", 0.0393, 0.5369, 0.2825], ["O", "4e", 0.2482, 0.1853, 0.494], ["O", "4e", 0.469, 0.5314, 0.7175]], "starting_structure": "a calculated one from the Materials Project"}, "defect_in_r²SCAN": {"supercell_vectors_Å": [[0.0, -10.39, 0.0], [10.571, 0.0, 0.012], [5.093, -5.195, 7.743]], "the_16_nearest_atoms_from_the_guest_by_charge_Å": {"+1, not settled": [["O", -1.18, 1.43, -0.03], ["O", -0.15, -0.84, 1.67], ["O", 1.63, 0.95, -0.01], ["O", 1.02, -1.56, -0.98], ["O", -1.18, -1.42, -1.03], ["O", -0.11, -2.16, -1.45], ["W", -0.01, -0.2, 3.3], ["O", 1.05, 1.24, 3.05], ["W", 2.56, 2.41, -0.16], ["W", -2.66, 2.36, -0.14], ["O", -1.63, 0.94, 3.19], ["O", 2.51, -2.43, 1.49], ["O", 1.11, 3.58, -0.66], ["O", -2.69, -2.36, 1.47], ["O", -3.83, 0.96, -0.24], ["W", 2.71, -2.89, -0.2]], "0, not settled": [["O", 1.5, 1.1, 0.13], ["O", -0.37, -0.63, 1.75], ["O", 1.08, -1.54, -0.56], ["O", -1.28, 1.55, -0.03], ["O", -1.62, -0.96, -0.99], ["O", -2.11, -0.23, -1.86], ["W", -0.29, 0.07, 3.36], ["W", 2.47, 2.53, -0.05], ["W", 2.41, -2.62, -0.07], ["O", 0.89, 1.42, 3.14], ["W", -2.75, 2.55, -0.04], ["O", 2.46, -2.34, 1.68], ["O", -1.26, -3.59, -0.25], ["O", 0.94, 3.67, -0.54], ["O", 2.38, 2.15, -2.23], ["O", 3.71, -1.14, -0.55]], "-1, not settled": [["O", 1.52, 1.15, 0.11], ["O", -0.2, -0.58, 1.84], ["O", 1.18, -1.51, -0.52], ["O", -1.59, -1.04, -0.7], ["O", -1.22, 1.63, 0.14], ["O", -1.9, -0.3, -1.77], ["W", -0.2, 0.14, 3.43], ["W", 2.5, -2.56, 0.03], ["W", 2.59, 2.53, 0.02], ["O", 0.99, 1.49, 3.25], ["W", -2.67, 2.61, 0.06], ["O", -1.14, -3.59, -0.07], ["O", 2.51, -2.26, 1.78], ["W", -2.73, -2.69, 0.02], ["O", 1.05, 3.71, -0.51], ["O", -2.7, -2.21, 1.72]], "-4, not settled": [["O", 1.15, -1.61, -0.05], ["O", 0.04, 0.41, -1.95], ["O", -1.67, -1.1, -0.04], ["O", 1.61, 1.13, 0.54], ["O", -1.13, 1.62, 0.52], ["O", -0.04, -0.4, 2.3], ["W", -2.52, -2.55, 0.52], ["W", 2.53, -2.58, 0.53], ["W", -2.63, 2.54, 0.53], ["W", 2.67, 2.53, 0.54], ["W", 0.07, 0.2, -3.73], ["O", -2.57, 2.26, -1.66], ["O", -1.01, -1.51, -3.39], ["O", 1.12, 3.7, -0.01], ["O", -1.05, -3.68, 0.53], ["O", 3.73, -1.03, 0.03]]}}}, "notes": {"on all the methods": ["Charges from +2 to −4 were calculated, in a supercell of 64 atoms whose images lie 10.4 Å apart. There, at one mean-value k-point, away from Γ, VASP relaxed 149 defect structures with PBEsol, and then, with r²SCAN, the best at each charge that the defect held. A relaxation stops, often at its first step in the second functional, once it is predicted to gain under 4 meV more in the first or 8 meV in the second (16 after its first step), and that gain is counted. One that runs out of steps may have up to 50 meV left. The size correction (after Kumagai and Oba) uses a static permittivity of 10 to 61 by axis. Of the structures in PBEsol, 52 began from random distortions, at charges of +2, +1, 0, −1 and −4, and 35 of these came to no usable end. Where PBEsol left other forms near the best there, the lowest few were relaxed in r²SCAN too. Last, two in PBEsol began from the best structure of a nearby charge, which led to a lower state at a charge of 0. That stage, with its finds carried to nearby charges, lowered the first supercell's own state by 0.31 eV at 0.", "Only the nearest neighbours are listed, so longer bonds may be left out.", "Every value leaves out spin–orbit coupling, which in r²SCAN narrows the host's gap by 0.05 eV (2%).", "The host was relaxed with its symmetry kept. On a coarser k-mesh that both codes took, VASP's gap with the supercell's PAW files differs from our DFT code's in HSE06 by −0.182 eV (−5.9%), and in DD-RSH-CAM by −0.275 eV (−7.0%). The conduction-band bottom is set by our DFT code's gap, so depths below it from VASP's cells would change by as much against VASP's own.", "DD-RSH-CAM's share of exact exchange comes from the electronic permittivity in r²SCAN, and wasn't made self-consistent. Fitted to the screening in the random-phase approximation on r²SCAN's bands, its inverse range is 1.33 Å⁻¹.", "The search can still miss a lower structure. In 91 settled defects of a random sample, twelve further random starting structures at each charge that they held lowered the least energy at some Fermi level by over 0.1 eV in 11, in r²SCAN's first supercell. The median of those falls was 0.4 eV (17% of the gap), and the largest 1.9 eV. Counting unstable charges too, 27 of 424 states fell by over 0.1 eV. This record's values include no such further random structures.", "At a charge of 0, the search's last stage replaced its earlier state, for a gain of under 0.5 eV. That earlier state could still be the lower in a larger supercell or a hybrid.", "To scale any error here, 0.1 eV is 3.2% of this crystal's gap in HSE06. The tests and other runs of ours that the methods' notes cite mostly used earlier builds of the programs."], "on r²SCAN": ["Aligned by the mean electrostatic potential, HSE06's valence-band top lies 0.67 eV below r²SCAN's, and its conduction-band bottom 0.33 eV above r²SCAN's, whose gap is 2.10 eV with the supercell's settings. Unless it is said below, a deep level stays put while those edges move, so its depth changes by that edge's shift.", "With r²SCAN, VASP also relaxed the states that are stable or nearly so in a larger supercell, of 160 atoms whose images lie 13.9 Å apart, and corrected them likewise. That changed their energies by +0.10 eV at +1, −0.04 eV at 0, −0.13 eV at −1, +0.14 eV at −2, +0.22 eV at −3 and −0.07 eV at −4. The results include those changes, while the structures and the relaxation that follows a capture are the first cell's. Any other charge takes the change of the nearest one that was repeated. Counting from the valence-band top, the first cell alone gave (+1/0) at 1.57 eV; (0/−4) at 1.70 eV. Not all of that is settled. A still larger cell might move (+1/0) by up to as much again, either way.", "At a charge of −4, it has 6 O at 1.98 to 2.33 Å, where W had 6 O at 1.75 to 2.18 Å. At a charge of −1, with one unpaired electron and 90% of the atoms' spin on two O, it has 5 O at 1.91 to 2.04 Å, where W had 5 O at 1.75 to 2.00 Å (of which 1 O is now 2.62 Å away), and lies 0.5 Å off the site, and one O atom has moved 2.0 Å off its site, and two O have formed a bond of 1.34 Å. At a charge of 0, with two unpaired electrons and 88% of the atoms' spin on two O, it has 5 O at 1.86 to 2.13 Å, where W had 5 O at 1.75 to 2.00 Å (of which 1 O is now 2.82 Å away), and lies 0.6 Å off the site, and one O atom has moved 2.1 Å off its site, and two O have formed a bond of 1.23 Å. At a charge of +1, with one unpaired electron and 91% of the atoms' spin on three O, it has 5 O at 1.86 to 2.11 Å, where W had 5 O at 1.75 to 2.00 Å (of which 1 O is now 2.60 Å away), and lies 0.8 Å off the site, and one O atom has moved 2.5 Å off its site, and two O have formed a bond of 1.36 Å.", "At a charge of −1 the defect can capture a hole from the valence-band top, which frees 1.61 eV. The atoms then move, by 3.4 amu^½ Å in mass-weighted distance. Any error in HSE06's gap passes into these energies. With the atoms held, the captured hole's level lies near its band as the supercell's own run has that, which needn't be at the edge from which these energies count. So it may be mixed with that band's states, which would weaken the forces, and the relaxation energy, the phonons' energy, the Huang–Rhys factor, the barrier and any emission aren't settled. The hole is taken from its band's edge, though by this method it first traps itself in this crystal, by 0.39 eV, which would lower the zero-phonon line by as much. In our tests of an earlier version of this method in GaN, emission peaks were 0.15 to 0.9 eV too low, or 4 to 26% of its gap.", "At a charge of +2 at least one starting structure didn't settle, or moved atoms too far out for this cell, and is left out.", "These further numbers aren't settled. A state at a charge of +2 isn't counted, since this method can't put a further, loosely held hole on the same footing as the trapped first one. If it is counted, then by r²SCAN's own states, at +2, +1, 0, −1, −2, −3 and −4, without the trapped one, (+2/+1) lies 0.47 eV above the valence-band top.", "The closed shell at a charge of −2 came out unstable beside a stable open one, from whose structure it may not have been started. So a lower form or spin of it may have been missed, and its energy and levels aren't settled.", "These numbers aren't settled, and are only for information. The charges that came out stable are +1, 0, −1 and −4. With the Fermi level at the valence-band top, the formation energy came out at 9.77 eV at a charge of −2. Counted from the valence-band top, the runs put the level (−1/−4) at 1.72 eV.", "With the Fermi level at the valence-band top, the formation energy is 10.76 eV at a charge of −3. By these runs that charge is never stable.", "O₂ is taken as no richer than at 1000 K and 1 bar, and all else is at 0 K. With the Fermi level less than 0.13 eV below the conduction-band bottom its energy is below zero, so it would form until it had pushed the Fermi level back.", "The charge 0 is stable by only 0.09 eV, which is within this method's error, so it may not be stable at all. Its structure at a charge of −2 isn't described here, and may differ by bonds that are broken or made. In such a compound of W, HSE06's gap may be too wide as well as too narrow, and the levels' depths err with it. The edges' error also passes into the formation energies of charged states, and of those with a shallow or localised carrier.", "The chemical potentials rest on energies at 0 K in r²SCAN, by our DFT code, of the elements, the host and any competing phases, each relaxed within its symmetry and searched for lower magnetic states in small cells. Those phases were picked from lists of known and predicted crystals by earlier calculations and learned potentials' estimates, so one may have been missed. Unmeasured cells that seem to be only the host with a little of the guest weren't counted.", "Between the charges +1 and 0 this Zn's Bader charge changes by only 0.01 e, so the carriers that make that difference probably lie mostly on the host's atoms.", "Between the charges 0 and −1 this Zn's Bader charge changes by only 0.01 e, so the carriers that make that difference probably lie mostly on the host's atoms.", "Between the charges −1 and −4 this Zn's Bader charge changes by only 0.01 e, so the carriers that make that difference probably lie mostly on the host's atoms."], "on HSE06": ["Our DFT code then relaxed the perfect cell and ten of the defect's structures in HSE06, on the same lattice. The perfect cell's atoms moved by up to 0.07 Å, which gained 0.29 eV, and the defect's structures were given the same moves beforehand. The valence-band top and the gap of 3.17 eV are HSE06's by our DFT code for the crystal's own cell, whose atoms were relaxed likewise, but on a k-mesh and with its symmetry kept. That widened the gap by 0.06 eV.", "The study in r²SCAN has these doubts. The closed shell at a charge of −2 came out unstable beside a stable open one, from whose structure it may not have been started. So a lower form or spin of it may have been missed, and its energy and levels aren't settled. The hybrid started only from its structures and what those became in the other hybrid, so a level beside a charge of −2 isn't settled here either.", "At each structure's end our DFT code searched for a lower electronic state, with the net spin free. The atoms were held in that search, so it can miss a state that is lower only once they have moved. For the states that count it found none more than 0.03 eV lower.", "At a charge of +2 the defect was also relaxed from the structure and spin that it first had in DD-RSH-CAM, which gave no clearly lower state that it holds tightly. At a charge of 0 the defect was also relaxed from the structure and spin that it first had in DD-RSH-CAM, which gave no clearly lower state that it holds tightly.", "With r²SCAN, VASP also relaxed the states that are stable or nearly so in a larger supercell, of 160 atoms whose images lie 13.9 Å apart, and corrected them likewise. That changed their energies by +0.10 eV at +1, −0.04 eV at 0, −0.13 eV at −1, +0.14 eV at −2, +0.22 eV at −3 and −0.07 eV at −4. HSE06 wasn't run in that cell, and its energies at those charges are given the same changes. A still larger cell might move a level by up to as much again, either way. Any other charge takes the change of the nearest one that was repeated.", "As the Fermi level rises through the gap, the defect's charge seems to go from +2 to +1, then 0, then −1, then −4. (+2/+1) lies 0.01 eV above the valence-band top and 3.16 eV below the conduction-band bottom. (+1/0) lies 1.51 eV above the valence-band top and 1.66 eV below the conduction-band bottom. (0/−1) lies 1.77 eV above the valence-band top and 1.39 eV below the conduction-band bottom. (−1/−4) isn't settled, and came out 1.81 eV above the valence-band top and 1.36 eV below the conduction-band bottom. It takes more than one electron at once (negative U), and there the charge −2 lies 1.37 eV higher and −3 lies 0.81 eV higher.", "Counting from the valence-band top, the study from r²SCAN's energies, in HSE06's gap of 3.10 eV on r²SCAN's structure, has (+1/0) at 1.44 eV; (0/−1) at 1.61 eV; (−1/−4) at 1.72 eV. Not all of that study's levels are settled.", "At a charge of −4, it has 6 O at 1.98 to 2.34 Å, where W had 6 O at 1.74 to 2.18 Å. At a charge of −1, with one unpaired electron and 94% of the atoms' spin on two O, it has 5 O at 1.91 to 2.04 Å, where W had 5 O at 1.74 to 1.99 Å (of which 1 O is now 2.62 Å away), and lies 0.5 Å off the site, and one O atom has moved 2.1 Å off its site, and two O have formed a bond of 1.30 Å. At a charge of 0, with two unpaired electrons and 92% of the atoms' spin on two O, it has 5 O at 1.85 to 2.20 Å, where W had 5 O at 1.74 to 1.99 Å (of which 1 O is now 2.92 Å away), and lies 0.7 Å off the site, and one O atom has moved 2.1 Å off its site, and two O have formed a bond of 1.19 Å. At a charge of +1, with one unpaired electron and 94% of the atoms' spin on three O, it has 5 O at 1.85 to 2.11 Å, where W had 5 O at 1.74 to 1.99 Å (of which 1 O is now 2.57 Å away), and lies 0.8 Å off the site, and one O atom has moved 2.4 Å off its site, and two O have formed a bond of 1.31 Å. At a charge of +2, it has 5 O at 1.84 to 2.23 Å, where W had 5 O at 1.74 to 1.99 Å (of which 1 O is now 2.66 Å away), and lies 0.9 Å off the site, and one O atom has moved 2.3 Å off its site, and two O have formed a bond of 1.24 Å.", "The defect's own relaxation in HSE06 gained 0.34 eV at +2, 0.16 eV at +1, 0.20 eV at 0, 0.11 eV at −1, 0.06 eV at −2, 0.09 eV at −3 and 0.03 eV at −4.", "At a charge of +1 the defect can capture an electron from the conduction-band bottom, which frees 1.66 eV. Its luminescence isn't settled, since with the atoms held the charge of 0 didn't stay on the defect, so these numbers are only for information. Of that relaxation, 0.13 eV is the correction for the cell's size, mostly for the ions' polarisation beyond it. The motion and its forces are only those within the cell. An atom moves by 1.5 Å or more, even to the nearest copy of the final structure. Any error in HSE06's gap passes into these energies. So this capture's relaxation may include a step from one well to another, which one pair of parabolas doesn't describe, and no phonon energy, Huang–Rhys factor, barrier or width is given.", "At a charge of +2 at least one starting structure didn't settle, or moved atoms too far out for this cell, and is left out. That near the valence-band top, and at so high a charge, (+2/+1) may not lie in the gap at all, given the error of the correction for the cell's size.", "In such a compound of W, HSE06's gap may be too wide as well as too narrow, and the levels' depths err with it.", "The search can miss holes that are trapped on separate anions, and the hybrid was given a further start for them only where its notes say so, on one choice of atoms. So a state with several holes may lie lower than any here, by some tenths of an eV or more, which would move or add levels on the valence band's side.", "This Zn has no valence electron left to give once the defect's charge is −4, so at +2 the further holes are on the host's atoms."], "on DD-RSH-CAM": ["Our DFT code then relaxed the perfect cell and eleven of the defect's structures in DD-RSH-CAM, on the same lattice. The perfect cell's atoms moved by up to 0.17 Å, which gained 1.23 eV, and the defect's structures were given the same moves beforehand. The valence-band top and the gap of 3.86 eV are DD-RSH-CAM's by our DFT code for the crystal's own cell, whose atoms were relaxed likewise, but on a k-mesh and with its symmetry kept. That narrowed the gap by 0.04 eV. DD-RSH-CAM's share of exact exchange falls from 100% at short range to 19% at long range, which is the inverse of the crystal's electronic permittivity, and is half way between at 0.4 Å. Where a band edge is made of d levels whose shell isn't full, DD-RSH-CAM's gap can be far too wide: by 1 to 3 eV in the monoxides from MnO to NiO (Liu et al., 2020, J. Phys.: Condens. Matter 32, 015502). In our tests it is 0.7 eV too wide in TiO₂, whose shell is empty, and in LiCoO₂, whose cobalt has no moment, it is 6.5 eV where HSE06 gives 4.2.", "The study in r²SCAN has these doubts. The closed shell at a charge of −2 came out unstable beside a stable open one, from whose structure it may not have been started. So a lower form or spin of it may have been missed, and its energy and levels aren't settled. But for a further hole, the hybrid started only from its structures and what those became in the other hybrid, so a level beside a charge of −2 isn't settled here either.", "At each structure's end our DFT code searched for a lower electronic state, with the net spin free. The atoms were held in that search, so it can miss a state that is lower only once they have moved. At a charge of +2 the state that counts is that search's, with opposed moments and no net spin, and lies 0.33 eV below the state with no net spin from which the search began, which is part of its gain on relaxing.", "At a charge of +2 the defect was also relaxed from the structure and spin that it first had in HSE06, which gave no clearly lower state that it holds tightly. At a charge of 0 the defect was also relaxed from the structure and spin that it first had in HSE06, which gave no clearly lower state that it holds tightly. At a charge of +1 the defect was also relaxed from this hybrid's state at a charge of 0, with a further hole put on another O nearby, which gave no clearly lower state with that hole trapped.", "With r²SCAN, VASP also relaxed the states that are stable or nearly so in a larger supercell, of 160 atoms whose images lie 13.9 Å apart, and corrected them likewise. That changed their energies by +0.10 eV at +1, −0.04 eV at 0, −0.13 eV at −1, +0.14 eV at −2, +0.22 eV at −3 and −0.07 eV at −4. DD-RSH-CAM wasn't run in that cell, and its energies at those charges are given the same changes. A still larger cell might move a level by up to as much again, either way. Any other charge takes the change of the nearest one that was repeated.", "As the Fermi level rises through the gap, the defect's charge seems to go from +2 to +1, then 0, then −1, then −4. (+2/+1) lies 0.52 eV above the valence-band top and 3.34 eV below the conduction-band bottom. (+1/0) lies 1.85 eV above the valence-band top and 2.01 eV below the conduction-band bottom. (0/−1) lies 2.44 eV above the valence-band top and 1.42 eV below the conduction-band bottom. (−1/−4) isn't settled, and came out 2.48 eV above the valence-band top and 1.38 eV below the conduction-band bottom. It takes more than one electron at once (negative U), and there the charge −2 lies 1.56 eV higher and −3 lies 0.57 eV higher.", "Counting from the valence-band top, the study from r²SCAN's energies, in HSE06's gap of 3.1 eV, has (+1/0) at 1.44 eV; (0/−1) at 1.61 eV; (−1/−4) at 1.72 eV. That puts (+1/0) 1.67 eV, (0/−1) 1.49 eV and (−1/−4) 1.39 eV below HSE06's conduction-band bottom. Not all of that study's levels are settled.", "At a charge of −4, it has 6 O at 1.98 to 2.34 Å, where W had 6 O at 1.72 to 2.17 Å.", "The defect's own relaxation in DD-RSH-CAM gained 1.57 eV at +2, 1.04 eV at +1, 0.69 eV at 0, 0.34 eV at −1, 0.26 eV at −2, 0.16 eV at −3 and 0.10 eV at −4.", "At a charge of +1 the defect can capture an electron from the conduction-band bottom, which frees 2.01 eV. Its luminescence isn't settled, since with the atoms held the charge of 0 didn't stay on the defect, so these numbers are only for information. Of that relaxation, 0.13 eV is the correction for the cell's size, mostly for the ions' polarisation beyond it. The motion and its forces are only those within the cell. An atom moves by 1.5 Å or more, even to the nearest copy of the final structure. Any error in DD-RSH-CAM's gap passes into these energies. So this capture's relaxation may include a step from one well to another, which one pair of parabolas doesn't describe, and no phonon energy, Huang–Rhys factor, barrier or width is given.", "At a charge of +2 at least one starting structure didn't settle, or moved atoms too far out for this cell, and is left out.", "The search can miss holes that are trapped on separate anions, and the hybrid was given a further start for them only where its notes say so, on one choice of atoms. So a state with several holes may lie lower than any here, by some tenths of an eV or more, which would move or add levels on the valence band's side.", "A further hole began with its spin parallel to the others. ", "This Zn has no valence electron left to give once the defect's charge is −4, so at +2 the further holes are on the host's atoms."]}, "run_times": ["HSE06 single point, with a search for lower states, in our DFT code, 2 runs (64 atoms): 376 to 432 s each on 8 vCPUs (AMD EPYC).", "HSE06 relaxation, with a search for lower states, in our DFT code, 12 runs (64 atoms): 259 to 3,556 s each on 8 vCPUs (AMD EPYC, Intel Xeon).", "HSE06 band edges of the host in our DFT code (16 atoms): 20 s on 16 vCPUs (AMD EPYC).", "HSE06 relaxation of the host's own cell in our DFT code (16 atoms): 77 s on 8 vCPUs (AMD EPYC).", "HSE06 band edges of the host in our DFT code (16 atoms): 58 s on 8 vCPUs (Intel Xeon).", "DD-RSH-CAM single point, with a search for lower states, in our DFT code, 2 runs (64 atoms): 434 to 435 s each on 8 vCPUs (AMD EPYC).", "DD-RSH-CAM relaxation, with a search for lower states, in our DFT code, 14 runs (64 atoms): 810 to 2,930 s each on 8 vCPUs (AMD EPYC, Intel Xeon).", "DD-RSH-CAM band edges of the host in our DFT code (16 atoms): 30 s on 16 vCPUs (AMD EPYC).", "DD-RSH-CAM relaxation of the host's own cell in our DFT code (16 atoms): 395 s on 8 vCPUs (Intel Xeon).", "DD-RSH-CAM band edges of the host in our DFT code (16 atoms): 154 s on 8 vCPUs (Intel Xeon).", "HSE06 single point of a reference in our DFT code, 2 runs (1 to 2 atoms): 19 to 28 s each on 8 vCPUs (AMD EPYC).", "r²SCAN single point, with a search for lower states, in our DFT code, 5 runs (64 atoms): 38 to 102 s each on 8 vCPUs (AMD EPYC, Intel Xeon).", "r²SCAN single point of a reference in our DFT code, 2 runs (1 to 2 atoms): 4 to 6 s each on 8 vCPUs (AMD EPYC)."]}